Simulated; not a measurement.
{"formula": "Ti6MnTe2", "space_group": "P-62m", "property": "magnetic ground state among collinear orders", "method": {"name": "r²SCAN", "program": "dft", "known_error": "On metals of V to Ni other than oxides and halides in our tests, it told rightly whether a magnet has a net moment or is an antiferromagnet in 82 of 96, made strong magnets' net moments 14% too large on average, and gave moments to 13 of 22 that have no magnetic order. Its competing phases and elements may have used any of our builds. Put on one zero, their energies agreed within 0.13 meV per atom in nine of ten, but about one magnetic run in fifty ended in another state."}, "notes": ["The moments are spins alone, and a site's is that within a sphere whose radius is about 0.4 of its atom's shortest bond.", "A label such as Ti1 counts that element's sites, in the structure's order.", "The values with spin–orbit coupling rest on a further run, with no atom moved and the spins started along c. All the others leave it out.", "Moments that are too large can reverse the polarisation's sign, as they do in iron.", "In our tests r²SCAN made most magnetic metals' net moments too large, a few by over half. A weak moment can be several times too large, and even a large one may not be real."], "caution": "Some of these results are doubtful; see the notes after them.", "values": {"magnetic_order": "ferromagnetic", "kind_of_order_is_decided_in_this_method": true, "net_moment_μB_per_formula_unit": 2.82, "magnetisation_T": 0.21, "site_moments_μB": {"Ti1": 0.27, "Ti2": -0.13, "Mn": 2.32}, "spin_polarisation_at_fermi_level_percent": -9, "with_spin_orbit": {"sizes_of_spin_moments_μB": {"Ti": {"from": 0.1, "to": 0.31}, "Mn": 2.32}, "net_spin_moment_μB_per_formula_unit": 3.07}, "without_it_on_the_same_k_points": {"sizes_of_spin_moments_μB": {"Ti": {"from": 0.1, "to": 0.31}, "Mn": 2.32}, "net_spin_moment_μB_per_formula_unit": 3.07}, "list_of_orders": [{"order": "parallel spins", "energy_meV_per_magnetic_atom": 0}, {"order": "spins opposed in none of the Mn–Mn pairs at 3.53 Å and 1/3 at 7.21 Å", "energy_meV_per_magnetic_atom": 19.9}, {"order": "spins opposed in none of the Mn–Mn pairs at 3.53 Å and 2/3 at 7.21 Å", "energy_meV_per_magnetic_atom": 42}, {"order": "spins opposed in half of the Mn–Mn pairs at 3.53 Å and none at 7.21 Å", "energy_meV_per_magnetic_atom": 111}, {"order": "spins opposed in all of the Mn–Mn pairs at 3.53 Å and 2/3 at 7.21 Å", "energy_meV_per_magnetic_atom": 227}]}, "structure": {"cell": {"a": 7.212, "c": 3.526}, "sites": [["Ti", "3f", 0.4001, 0, 0], ["Ti", "3g", 0.7618, 0, 0.5], ["Mn", "1a", 0, 0, 0], ["Te", "2d", "1/3", "2/3", 0.5]], "relaxed_in": "r²SCAN", "starting_structure": "a calculated one from the Open Quantum Materials Database"}, "ground_state": {"method": "r²SCAN", "program": "dft", "energy_above_hull_meV_per_atom": 40}, "notes_on_the_results": {"notes": ["By their coarse meshes of k-points, the list's energies can be several meV off.", "The polarisation is averaged over about 0.1 eV, and is negative since it favours the minority spin.", "This is the lowest state found from 12 collinear starts. The list's distances and energies, per Mn, are from rougher runs with fewer k-points, on the structure relaxed from parallel spins. With the two compared states relaxed and with the full k-points, the best other state of short period (spins opposed in none of the pairs at 3.53 Å and 2/3 at 7.21 Å) lies 45 meV per Mn higher. An order that turns over less often, as with two layers up and two down, or unevenly, as with one spin in four, lies closer to parallel spins, at +24 meV per Mn with the full k-points, but isn't counted as the best other state. The list leaves out further states, from +128 up."]}}